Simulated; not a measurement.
{"material": "amorphous Si₄₆C₃₀H₂₄ at 1.806 g/cm³", "family": "covalent amorphous films", "design": {"base": "Si", "second": "C", "second_percent": 30, "third": "H", "third_percent": 24, "fourth": null, "fourth_percent": 0, "packing": 77}, "nominal_atomic_percent": {"C": 30.0, "H": 24.0, "Si": 46.0}, "method": "One cell of this glass, which learned potentials quenched from the melt and DFT then relaxed. One cell's values scatter about the glass's. Springs hindered gas molecules from forming while it was hot, and where there is Si they also hinder any O from bonding to C or H. The density is an input. So fast a quench leaves far more dangling bonds than a real film has, and the composition may really crystallise or unmix. VASP then calculated the cells in r²SCAN+rVV10 at one k-point, without spin. A cell counts as relaxed if no force is over 0.15 eV/Å. A learned potential proposes how the ions follow a strain or a field, and directions in which it slides are pinned. That can leave one cell's modulus a fifth too high. The moduli are Voigt's averages, an upper bound. Neighbours are counted within 0.4 Å of the sum of their covalent radii but not across four-membered rings, and their means are over the atoms other than hydrogen. The mean bond length averages each kind of bond's median, and leaves out bonds to hydrogen. The formation energy is from the elements' crystals and molecules, whose runs had their own cutoff and k-meshes, with no correction. The electrons' responses are plain r²SCAN's. The spectrum is of independent electrons on a finer mesh, with the empty bands raised by HSE06's shift. The index is at 633 nm, from ε∞ in a finite field, with that spectrum's dispersion. A defect's absorption can pull a cell's index below √ε∞.", "check_against_measurements": {"summary": "Against measurements on deposited films, at their measured densities, this method's mean error, and its root-mean-square error in a change, were: Young's modulus 15% high and 31% (9 cases, and 4 with no value); index 31% high and 76% (10 cases, and 7 with no value); dielectric constant κ 4% low and 23% (13 cases, and 1 with no value). Over amorphous materials of all sorts, they were 1% high and 2% for 50 bond lengths, and 1% high and 13% for 53 coordination numbers. The index did no better than predicting no change. No formation energy or thermal conductivity was compared.", "properties": {"Young's modulus": {"bar": "missed, with an error in a change of 31%, against a bar of 22% and 143% for predicting no change", "least_change_taken_as_resolved": "37%"}, "dielectric constant κ": {"bar": "missed, with an error in a change of 23%, against a bar of 15% and 40% for predicting no change", "least_change_taken_as_resolved": "27%"}, "mean bond length": {"bar": "missed, with an error in a change of 2.7% among films, against a bar of 2% and 22% for predicting no change", "least_change_taken_as_resolved": "4%"}, "mean coordination number": {"bar": "missed, with an error in a change of 13% (15% among films), against a bar of 10% and 69% for predicting no change", "least_change_taken_as_resolved": "17%"}}, "failed": {"refractive index": "an error in a change of 76%, against a bar of 3.5% and 18% for predicting no change"}}, "caution": "Some of these results are doubtful; see the notes after them.", "atoms_in_the_cell": {"C": 35, "H": 28, "Si": 54}, "density_g_per_cm3": 1.806, "youngs_modulus_gpa": 78.064, "mean_coordination": 3.91, "mean_bond_length_angstrom": 1.965, "formation_energy_ev_per_atom": 0.183, "pressure_gpa": -2.974, "bulk_modulus_gpa": 41.657, "shear_modulus_gpa": 32.864, "failures": [], "structure_from_the_learned_potential": {"cubic_cell_side_angstrom": 12.18, "positions_angstrom": {"C": [[2.196, 3.162, 1.466], [5.083, 7.336, 11.378], [3.022, 7.689, 4.612], [5.192, 9.351, 6.327], [3.119, 4.7, 4.174], [2.947, 6.315, 1.401], [11.165, 11.052, 9.416], [11.156, 10.099, 2.297], [11.299, 10.216, 6.699], [0.71, 8.931, 9.141], [4.931, 8.521, 2.371], [1.969, 4.191, 9.197], [8.199, 9.995, 6.565], [0.669, 0.282, 7.092], [2.09, 9.56, 6.507], [3.773, 8.613, 8.819], [0.338, 5.042, 11.878], [2.248, 11.267, 9.473], [3.36, 3.648, 6.888], [0.566, 10.719, 11.997], [0.505, 0.716, 2.017], [1.934, 6.632, 7.432], [2.928, 0.365, 0.235], [0.56, 7.953, 0.752], [10.01, 8.28, 4.663], [4.567, 5.673, 8.956], [2.211, 6.86, 10.586], [1.808, 2.338, 4.563], [2.001, 9.391, 2.42], [3.384, 9.546, 11.833], [0.973, 11.507, 4.435], [6.568, 7.817, 8.281], [6.932, 7.732, 4.898], [11.7, 6.011, 9.419], [9.884, 8.206, 7.996]], "H": [[11.529, 1.502, 5.092], [0.528, 1.209, 11.449], [9.192, 5.549, 8.391], [8.92, 10.663, 3.833], [3.332, 0.185, 7.242], [6.73, 11.274, 10.389], [8.736, 6.18, 3.448], [10.168, 7.553, 1.371], [4.66, 2.557, 0.347], [7.831, 1.231, 4.857], [6.615, 6.27, 2.517], [8.104, 2.582, 6.853], [2.871, 2.662, 10.954], [11.646, 3.217, 9.921], [10.612, 0.072, 3.744], [6.068, 1.308, 6.51], [4.91, 0.714, 2.219], [6.132, 9.787, 0.201], [5.373, 4.949, 0.721], [4.803, 11.581, 10.561], [8.87, 6.05, 5.826], [11.513, 3.353, 1.752], [4.654, 2.352, 4.755], [10.973, 6.008, 6.809], [7.104, 5.775, 10.161], [6.15, 3.682, 7.681], [11.661, 6.105, 4.238], [8.629, 8.876, 2.349]], "Si": [[8.513, 11.708, 7.394], [2.19, 0.463, 8.178], [9.638, 9.507, 3.24], [1.473, 6.507, 0.112], [0.734, 1.04, 5.348], [4.329, 5.815, 0.11], [2.303, 9.636, 8.377], [3.19, 5.293, 10.203], [4.099, 6.185, 4.704], [7.895, 10.894, 9.553], [1.021, 0.283, 0.347], [0.273, 8.672, 2.498], [7.535, 1.331, 6.306], [5.173, 10.178, 3.292], [3.156, 7.917, 2.69], [5.996, 6.67, 9.752], [4.773, 4.039, 8.06], [3.431, 11.304, 11.039], [1.2, 4.222, 4.68], [1.736, 9.463, 0.563], [2.513, 4.769, 2.409], [8.116, 8.876, 8.216], [10.396, 6.375, 8.131], [3.226, 2.237, 0.147], [1.806, 1.78, 2.734], [1.011, 7.112, 9.175], [9.863, 9.179, 6.258], [11.007, 10.28, 0.387], [11.769, 7.568, 4.464], [5.39, 9.407, 8.22], [0.529, 3.995, 1.196], [3.551, 8.143, 10.598], [3.748, 6.956, 7.866], [6.766, 9.584, 5.336], [1.877, 4.742, 7.313], [5.778, 7.52, 6.506], [2.493, 10.838, 3.487], [0.63, 10.581, 10.149], [10.883, 5.926, 11.155], [3.507, 0.22, 2.058], [1.577, 7.768, 5.898], [10.972, 7.924, 0.163], [0.342, 4.405, 10.046], [5.036, 8.82, 0.445], [11.829, 11.718, 3.085], [11.276, 9.391, 8.388], [9.878, 11.224, 10.71], [8.646, 6.976, 4.693], [5.852, 7.171, 3.415], [2.971, 2.695, 8.615], [3.59, 9.375, 5.367], [0.753, 10.76, 6.097], [3.429, 3.111, 5.109], [11.057, 11.832, 7.673]]}}, "structure_relaxed_by_dft": {"cubic_cell_side_angstrom": 12.18, "positions_angstrom": {"C": [[2.171, 3.228, 1.505], [5.076, 7.32, 11.374], [3.005, 7.74, 4.613], [5.209, 9.316, 6.264], [3.219, 4.694, 4.259], [2.943, 6.34, 1.446], [11.146, 11.063, 9.419], [11.192, 10.123, 2.309], [11.283, 10.232, 6.675], [0.707, 8.96, 9.133], [5.045, 8.469, 2.391], [1.907, 4.203, 9.179], [8.19, 9.953, 6.555], [0.631, 0.302, 7.102], [2.09, 9.592, 6.526], [3.792, 8.624, 8.799], [0.312, 5.066, 11.915], [2.262, 11.278, 9.48], [3.346, 3.639, 6.931], [0.592, 10.743, 12.001], [0.503, 0.772, 2.007], [1.939, 6.676, 7.429], [2.926, 0.425, 0.238], [0.584, 8.0, 0.769], [10.04, 8.268, 4.644], [4.552, 5.672, 8.98], [2.208, 6.896, 10.599], [1.839, 2.374, 4.583], [2.069, 9.44, 2.415], [3.444, 9.576, 11.832], [1.001, 11.538, 4.433], [6.559, 7.807, 8.282], [7.001, 7.628, 4.918], [11.689, 6.036, 9.421], [9.898, 8.194, 7.975]], "H": [[11.548, 1.546, 5.057], [0.526, 1.214, 11.408], [9.246, 5.5, 8.24], [8.991, 10.711, 3.89], [3.285, 0.197, 7.192], [6.794, 11.406, 10.476], [8.803, 6.19, 3.359], [10.203, 7.62, 1.329], [4.61, 2.665, 0.263], [6.869, 0.516, 4.892], [6.605, 6.076, 2.626], [7.677, 2.413, 6.158], [2.676, 2.758, 11.001], [11.59, 3.245, 9.976], [10.627, 0.088, 3.765], [5.802, 1.112, 6.97], [4.951, 0.727, 2.166], [6.232, 9.723, 0.161], [5.363, 4.96, 0.732], [4.822, 11.657, 10.566], [9.024, 5.932, 5.728], [11.484, 3.423, 1.866], [4.721, 2.271, 4.876], [11.081, 6.064, 6.767], [7.118, 5.765, 10.158], [6.126, 3.653, 7.716], [11.744, 6.139, 4.17], [8.623, 8.95, 2.358]], "Si": [[8.473, 11.684, 7.379], [2.173, 0.464, 8.18], [9.666, 9.545, 3.253], [1.459, 6.536, 0.122], [0.746, 1.063, 5.342], [4.314, 5.82, 0.129], [2.312, 9.649, 8.386], [3.15, 5.305, 10.215], [4.088, 6.263, 4.71], [7.788, 10.873, 9.515], [1.022, 0.319, 0.344], [0.341, 8.719, 2.497], [7.109, 1.046, 6.263], [5.659, 10.181, 3.04], [3.207, 7.96, 2.686], [6.002, 6.656, 9.754], [4.756, 4.004, 8.148], [3.455, 11.354, 11.052], [1.32, 4.255, 4.708], [1.787, 9.502, 0.562], [2.542, 4.798, 2.476], [8.117, 8.856, 8.201], [10.444, 6.367, 8.087], [3.179, 2.301, 0.137], [1.858, 1.793, 2.737], [0.989, 7.146, 9.217], [9.87, 9.162, 6.248], [11.049, 10.281, 0.4], [11.809, 7.6, 4.457], [5.421, 9.484, 8.194], [0.481, 3.949, 1.151], [3.566, 8.163, 10.592], [3.748, 6.968, 7.893], [6.794, 9.535, 5.252], [1.922, 4.805, 7.308], [5.85, 7.525, 6.492], [2.587, 10.866, 3.53], [0.631, 10.597, 10.15], [10.712, 5.899, 11.158], [3.53, 0.308, 2.084], [1.584, 7.823, 5.916], [11.008, 7.928, 0.088], [0.285, 4.443, 10.067], [5.094, 8.804, 0.43], [11.853, 11.766, 3.081], [11.28, 9.405, 8.363], [9.834, 11.111, 10.691], [8.725, 6.911, 4.654], [5.902, 7.087, 3.454], [2.921, 2.694, 8.62], [3.589, 9.46, 5.358], [0.742, 10.783, 6.094], [3.496, 3.068, 5.162], [11.018, 11.838, 7.656]]}}, "notes_on_the_results": {"known_limit": "A later test found that the cells of amorphous Si₄₆C₃₀H₂₄ at 1.806 g/cm³ (a packing of 77) have partly unmixed. On average, H is 52% of the atoms in a cell's richer half and 9% in the other, where a random mix would give about 31% and 17%. The means over the cells may therefore depend on their size, and needn't be a uniform film's. "}, "run_times": ["melt and quenches on learned NEPs in LAMMPS, and an anneal on PET-MAD-S 1.6, 6 runs (116 to 117 atoms): 3,105 to 3,529 s each on 4 vCPUs (Intel Xeon).", "r²SCAN+rVV10 relaxation in VASP, 5 runs (116 to 117 atoms): 528 to 1,181 s each on 16 vCPUs (AMD EPYC, Intel Xeon).", "r²SCAN response to a field in VASP, with no result, 2 runs: 77 to 131 s each on 16 vCPUs (AMD EPYC).", "r²SCAN+rVV10 elastic constants in VASP, 5 runs (116 to 117 atoms): 975 to 1,885 s each on 16 vCPUs (AMD EPYC, Intel Xeon).", "HSE06 levels in VASP, 4 runs (116 to 117 atoms): 80 to 166 s each on 16 vCPUs (AMD EPYC, Intel Xeon).", "r²SCAN optical spectrum in VASP, 4 runs (116 to 117 atoms): 387 to 829 s each on 16 vCPUs (AMD EPYC).", "r²SCAN response to a field in VASP, 2 runs (117 atoms): 907 to 1,704 s each on 16 vCPUs (AMD EPYC, Intel Xeon).", "r²SCAN response to a field in VASP (again, by damped steps, as the Born charges had missed their sum rule), 2 runs (117 atoms): 4,834 to 7,374 s each on 16 vCPUs (AMD EPYC, Intel Xeon).", "r²SCAN+rVV10 force constants in VASP, 2 runs (117 atoms): 550 to 868 s each on 16 vCPUs (AMD EPYC, Intel Xeon)."]}